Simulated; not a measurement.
{"formula": "CrPd14In", "space_group": "P4/mmm", "property": "Bader charges", "method": {"name": "r²SCAN, with Bader's analysis of the density", "program": "our DFT code", "known_error": "In our tests on over 100 crystals, our DFT code's and VASP's mean charges of an element differed by 0.01 e in the median, and by about 0.3 e at most, in perchlorates, where our DFT code's match a calculation with all the electrons."}, "notes": ["Sites are numbered by element in the order of the structure's list, and are given only where an element's atoms differ by 0.05 e or more.", "A Bader charge is not an oxidation state: in a salt it's usually smaller, and in an alloy it also counts how the atoms share the space.", "Our own script averages the atoms' charges, and gives any maximum of the density on a bond between two like atoms of a non-metal or metalloid to those atoms.", "Electrons between the atoms, as in an electride, count as an atom's unless the density has a maximum there.", "The remaining notes are on the crystal's structure and ground state.", "r²SCAN puts the magnetic metals Cr, Fe and Co too low in energy beside many of their compounds, so one that has been made can seem unstable, most of all where that element is among its competing phases.", "r²SCAN can give a metal moments that are too large, or that the real one lacks, and can choose the wrong order."], "caution": "The crystal's structure or ground state is in some doubt; see the notes after the results.", "structure": {"cell": {"a": 5.558, "c": 7.838}, "sites": [["Cr", "1a", 0, 0, 0], ["Pd", "1b", 0, 0, 0.5], ["Pd", "1d", 0.5, 0.5, 0.5], ["Pd", "2e", 0, 0.5, 0.5], ["Pd", "2f", 0, 0.5, 0], ["Pd", "8r", 0.2474, 0.2474, 0.2489], ["In", "1c", 0.5, 0.5, 0]], "relaxed_in": "r²SCAN", "starting_structure": "a calculated one from the Alexandria database"}, "values": {"mean_charges_e": {"Cr": 1.04, "Pd": -0.14, "In": 0.9}, "charges_of_unlike_sites_e": {"Pd1": -0.02, "Pd2": -0.02, "Pd3": -0.04, "Pd4": -0.26, "Pd5": -0.16}, "mean_basin_volumes_Å3": {"Cr": 10.8, "Pd": 15.5, "In": 13.8}}, "ground_state": {"method": "r²SCAN", "program": "our DFT code", "energy_above_hull_meV_per_atom": 14, "magnetic_order": "ferromagnetic", "kind_of_order_is_decided_in_this_method": false}, "notes_on_the_results": {"notes": ["The remaining notes are on the crystal's structure and ground state.", "The magnetic order is undecided, since the lowest states are too close to rank with confidence."]}, "run_times": {"this_property": ["Our DFT code, r²SCAN single point with Bader charges (16 atoms, 864 k-points, spin-polarised): 74 s on 16 vCPUs (AMD EPYC)."]}}